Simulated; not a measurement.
{"formula": "GaPSeS3", "space_group": "P1", "property": "band gap", "method": {"name": "HSE06, without phonons or spin–orbit coupling, but for the values that name the coupling", "program": "dft", "known_error": "In our tests on 150 semiconductors to which it gave 1 to 4 eV, HSE06 missed the measured gap by 0.3 eV on average, and was up to about 1 eV too narrow in ionic ones."}, "notes": ["Coordinates of k are in the reciprocal axes of the conventional cell."], "structure": {"cell": {"a": 5.611, "b": 5.718, "c": 5.937, "alpha": 117.49, "beta": 118.06, "gamma": 90.1}, "sites": [["Ga", "1a", 0, 0, 0], ["P", "1a", 0.2567, 0.7616, 0.5057], ["Se", "1a", 0.8854, 0.4092, 0.2509], ["S", "1a", 0.1543, 0.0935, 0.7446], ["S", "1a", 0.3552, 0.8577, 0.2605], ["S", "1a", 0.5937, 0.6569, 0.7444]], "relaxed_in": "r²SCAN", "starting_structure": "a calculated one from the Open Quantum Materials Database"}, "values": {"band_gap_eV": 3.14, "gap_type": "indirect", "valence_top_at": "zone-boundary point k = (0.5, −0.5, 0)", "conduction_bottom_at": "zone-boundary point k = (0, 0, 0.5)", "least_direct_gap_eV": 3.49, "least_direct_gap_at": "zone-boundary point k = (0, 0, 0.5)", "band_gap_with_spin_orbit_eV": 3.13}, "ground_state": {"method": "r²SCAN", "program": "dft", "energy_above_hull_meV_per_atom": 3, "band_gap_eV": 2.46, "magnetic_order": "none"}, "notes_on_the_results": {"notes": ["The gap with spin–orbit coupling is HSE06's, less the 0.01 eV that the coupling takes from the gap in r²SCAN on this structure."]}, "run_times": {"this_property": ["HSE06 single point with band energies (6 atoms, 4×4×4 k-mesh, bands at 2 k-points): 17 s on 16 vCPUs (AMD EPYC).", "r²SCAN+SOC single point with band energies (6 atoms, 4×4×4 k-mesh, with a search for the band edges over many further k-points): 18 s on 16 vCPUs (AMD EPYC).", "Together these used 9.3 vCPU-minutes.", "Of these, the runs added for a study of the band edges with spin–orbit coupling (methods run: r²SCAN+SOC) used 4.8 vCPU-minutes.", "A calculation may also rest on runs that weren't added for it."]}}